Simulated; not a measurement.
{"formula": "Ta3Se4", "space_group": "P6_3/m", "property": "optical response and colour of a metal", "method": {"name": "r²SCAN", "program": "dft", "known_error": "In our tests on 21 metals, its reflectance near 633 nm missed the measured one by 4 percentage points in the median, but by 19 to 28 in copper, TiN and AuAl₂, and in an earlier test by 38 in VN."}, "notes": ["The spectrum is that of independent particles, without local fields or spin–orbit coupling. The free electrons' damping isn't calculated, but taken as 0.1 eV. The transitions between bands are smeared by 0.1 eV, and their lifetimes, which would smooth peaks and dips, are left out.", "A reflectance is a flat surface's at normal incidence, and the colour is that of its mirror reflection in daylight. They and ε are means over polarisations. The film is free-standing and has that mean ε, and the sunlight is AM1.5G. The sphere is far smaller than the wavelength, and a value for a range is a mean over photon energy.", "The lowest plasmon is taken as the first energy at which ε₁ rises through zero with an ε₂ under 2, or under 5 if that zero is sharp. The strongest peak of energy loss can lie far higher. Over 8 eV ε₁ often grazes zero, so the plasmon can be many eV wide, and another zero could have counted. Its energy hasn't been tested against measurement."], "caution": "Some of these results are doubtful; see the notes after them.", "values": {"unscreened_plasma_energy_of_free_electrons_eV": 1.96, "least_unscreened_plasma_energy_over_polarisations_eV": 0.61, "polarisation_of_plasmon_and_onset": "along c", "lowest_plasmon_eV": 21.34, "interband_onset_eV": null, "reflectance_percent": {"450 nm": 42, "550 nm": 41, "633 nm": 41, "650 nm": 41}, "permittivity_at_633_nm": {"ε1": 12, "ε2": 13}, "interband_ε2": {"0.5 eV": 6.7, "0.75 eV": 4.5, "1 eV": 4.0, "1.25 eV": 5.7, "1.5 eV": 7.6, "2 eV": 13, "3 eV": 10, "5 eV": 11}, "colour_CIELAB": {"L*": 70, "a*": 0, "b*": -1, "C*": 1}, "sunlight_absorbed_by_an_opaque_piece_percent": 61, "daylight_through_a_10_nm_film_percent": 33, "width_of_hyperbolic_range_eV": 0.25, "absorption_of_a_small_sphere_in_water_um2_per_um3": {"400 to 700 nm": 12, "700 to 1350 nm": 2.9}, "mean_interband_ε2_from_800_to_2500_nm": 5.4}, "structure": {"cell": {"a": 10.112, "c": 3.435}, "sites": [["Ta", "6h", 0.4865, 0.1038, 0.25], ["Se", "2c", "1/3", "2/3", 0.25], ["Se", "6h", 0.3415, 0.2779, 0.25]], "relaxed_in": "r²SCAN", "starting_structure": "a calculated one, made by putting other elements into a structure from the Materials Project or the Crystallography Open Database and relaxing it with the learned potential PET-OMat"}, "ground_state": {"method": "r²SCAN", "program": "dft", "energy_above_hull_meV_per_atom": 0, "magnetic_order": "none"}, "notes_on_the_results": {"notes": ["The free electrons' plasma energy is 1.96 eV (0.6 across c and 3.3 along c). The plasmon is given for light polarised along c, where the crystal conducts best. That polarisation's ε₁ first rises through zero at 0.86 eV, but with an ε₂ of 5.3 that is too damped to count as a plasmon. The lowest zero that is sharp, or has little loss, is the plasmon at 21.34 eV.", "Up to 8 eV, the mean ε₂ of the transitions between bands has local peaks of 14 at 2.7 eV and 11 at 5.0 eV. For light polarised along c, the ε₂ of the transitions between bands is already over 1 at 0.3 eV, the lowest energy that is looked at, so no onset is given. A clear window, in which it stays under 1 just above the plasmon, is looked for only where the plasmon lies under 5 eV.", "At 633 nm, depending on the polarisation, it reflects 38% across c and 47% along c, a contrast of 9 points.", "Between 0.5 and 5 eV, a small sphere of it in water absorbs with its most prominent peak at 3.03 eV, where its cross-section for each volume is 22 μm² per μm³ and ε is 3.0 + 8.3i for the polarisation that absorbs most. By 5 eV that cross-section has risen further, to 30. The sphere's plasmon needs ε₁ near −3.5 and a small ε₂.", "From 0.42 eV to 0.67 eV the crystal is hyperbolic: ε₁ is negative for one polarisation and positive for another, and in both larger in size than ε₂. The loss matters least at 0.45 eV, where ε is 7.8 + 5.1i across c and −36 + 24i along c. Its lower end is set by the positive ε₁, and just beyond it ε is 5.3 + 6.0i across c. Its upper end is set by the negative ε₁, and just beyond it ε is −10 + 10i along c.", "Its free electrons move almost only along one direction. Such a metal often opens a gap by a Peierls distortion, which needs a larger cell or less symmetry than the relaxation allows."]}, "run_times": {"this_property": ["r²SCAN single point with independent-particle optics (14 atoms, 325 k-points, 116 empty bands): 54 min on 16 vCPUs (AMD EPYC)."]}}